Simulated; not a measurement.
{"material": "Hf0.5Zr0.5O2 with uncompensated vacancies on 1.56% of the O sites, as a (001) film at 0% biaxial strain", "series": ["Hf0.5Zr0.5O2 with n uncompensated anion vacancies, in a cell of 32 formula units, as a (001) film at 0% strain: the number n changes", "Fluorite oxides with 1 uncompensated anion vacancy, in a cell of 32 formula units, as a (001) film at 0% strain: the host changes", "Hf0.5Zr0.5O2 with 1 uncompensated anion vacancy, in a cell of 32 formula units, as a (001) film: the strain changes"], "method": "Plane-wave PAW DFT in our DFT code, with static nuclei, in a neutral periodic cell of 32 formula units, Hf16Zr16O63. Structures were searched with the learned potential PET-MAD, which also proposed the steps, and relaxed on r²SCAN+rVV10's forces at the k-point (¼, ¼, ¼). Values in r²SCAN, PBEsol and LDA are each relaxed again in that functional, on its own lattice, and HSE06's are single points on the r²SCAN+rVV10 structures. Energies, gaps and charges are taken on four k-points that include Γ, after a search for lower electronic states, which also tries spin in the main method, and in the others if the gap is narrow. A gap is between the last filled and the first empty level there, a defect's included. The smooth cutoff is centred at 570 eV, or 510 eV in HSE06. The film is a bulk cell with no surfaces, whose plane is held at this strain from the same composition's stress-free polar phase (positive is tensile). It can stretch and shear out of that plane. The polar phase's long axis is a, its polar and spacer layers alternate along b, and its polar axis is c. Space groups are those of the pure oxides. The starting state was tested for a plateau by relaxing its atoms further, towards 0.001 eV/Å, and then its cell if they moved, and any fall of over 0.5 meV per formula unit was kept. The reversed states and any minimum on a route weren't tested so. The cations are in one fixed quasi-random arrangement. Coordinations are Hoppe's effective ones, with their weighted bond lengths. The dopants' and vacancies' sites aren't searched again in the reversed state, so it can differ in energy. Uniform reversal is a climbing elastic band on which the rows of anions along c are held in step, as is the ions' net shift along a and b. The atoms are otherwise free. A barrier is its top over the starting state. That top wasn't tested for a second unstable direction, so a lower way may lie beside it. The polarisation is half the charge that a reversal moves along c, by Berry phases. Those phases, and the images' and the reversed state's energies, are at (¼, ¼, ¼). The steepest slope is the field along c at which the band's own path would run downhill throughout. Nothing is relaxed in a field, so it only estimates the intrinsic coercive field. Real films switch by nuclei and moving walls, at lower fields. The free path holds no atoms, and its barrier depends on the cell's size. It was searched with PET-MAD, on which its way between the saddles rests. The other methods have only the saddle that is highest in the main one. PET-MAD would relax an uncompensated vacancy as a charged one, so it searched with those filled, and DFT refined the summits with them empty. So a path that begins at such a vacancy wasn't looked for.", "known_errors": ["The checks against measurements give mean differences, for r²SCAN+rVV10 unless another method is named. Our marks were set beforehand. A value's is in brackets, and changes between compositions or stresses have to be within 50% of their size, with 80% going the right way.", "The polarisation by the tetragonal route, against spontaneous ones inferred from Y-doped HfO2 films: 12% off on 3 values (mark 20%). This met our marks.", "That polarisation, against √3 times the remanent one of (111) HfO2 films with Ce, Y or Zr: 2.1 times as large on 5 values (mark 20%); the changes are 46% off; 2 of 2 go the right way. This missed our marks. A remanent value counts only the part of a film that is polar and switches.", "The steepest slope of a uniform reversal's energy against its polarisation, on the route where it's least, against the coercive fields along c of (111) HfO2 films with Ce, Y or Zr: 7.7 times as large on 5 values (mark 50%). This missed our marks. Films switch by nuclei and moving walls.", "Barriers have no measured values. Other dopants weren't checked, nor the effects of vacancies or strain.", "VASP's r²SCAN+rVV10 differs by 4% on 22 barriers (of 74 meV per formula unit on average).", "In undoped crystals, on 24 barriers (of 106 meV per formula unit on average), the differences from the RPA are 5% for r²SCAN+rVV10, 7% for r²SCAN, 5% for PBEsol, 9% for LDA and 12% for HSE06.", "The free path is searched twice, the second time harder, and the lower sound one is kept. ", "Our DFT code warns that the Berry phases' mesh is coarse, but 2×2×4 k-points changed 15 polarisations by 0.3% at most.", "Another quasi-random arrangement of the dopants changed 48 uniform barriers by 11% on average, and 37 meV per formula unit at most."], "starting_state": {"r²SCAN+rVV10": {"a_b_c_A": [5.249, 5.04, 5.054], "angles_deg": [89.9, 90.0, 90.0], "volume_per_cation_site_A3": 33.43, "by_element": {"Hf": {"coordination": 6.8, "bond_A": 2.133, "bader_charge_e": 2.73}, "Zr": {"coordination": 6.5, "bond_A": 2.143, "bader_charge_e": 2.62}, "O": {"coordination": 3.4, "bond_A": 2.136, "bader_charge_e": -1.36}}, "mean_anion_shifts_from_fluorite_A": {"tetragonal_along_a": 0.359, "polar_along_c": 0.296, "antipolar_along_c": 0.292}, "mean_stress_in_the_plane_GPa": 0.0}, "gap_eV": {"r²SCAN+rVV10": 1.78, "HSE06": 2.41}}, "uniform_reversal": {"by the tetragonal structure": {"motion": "The threefold oxygens go back through their fluorite sites, and the same layers end polar.", "barrier_meV_per_formula_unit": {"r²SCAN+rVV10": 63.3, "LDA": 60.2, "HSE06": 60.2}, "polarisation_uC_per_cm2": {"r²SCAN+rVV10": 54.8, "r²SCAN": 52.7, "PBEsol": 55.4, "LDA": 57.7}, "steepest_slope_as_a_field_there_and_back_MV_per_cm": {"r²SCAN+rVV10": [14.4, 14.0], "LDA": [14.5, 14.2]}, "reversed_state's_energy_meV_per_formula_unit": {"r²SCAN+rVV10": -0.2, "r²SCAN": -0.3, "PBEsol": -0.3, "LDA": -0.3}, "no_field": "In r²SCAN and PBEsol the band takes another way, or is too irregular for one.", "r²SCAN+rVV10": {"tetragonal_minimum": "yes", "anions'_mean_travel_against_the_cations_A": 0.592, "effective_charge_of_an_anion_over_that_travel_e": -1.96, "images": {"charge_switched_uC_per_cm2": [0.0, 6.6, 13.8, 21.6, 29.1, 35.1, 54.7, 65.6, 74.2, 86.1, 95.3, 102.8, 109.5], "energy_meV_per_formula_unit": [0.0, 7.2, 26.6, 48.4, 60.9, 63.4, 56.7, 59.9, 62.8, 51.2, 26.7, 6.9, -0.2], "largest_force_left_eV_per_A": 0.07}}, "top": {"r²SCAN+rVV10": {"a_b_c_A": [5.249, 5.04, 5.073], "angles_deg": [89.7, 90.1, 90.0], "volume_per_cation_site_A3": 33.55, "by_element": {"Hf": {"coordination": 6.2, "bond_A": 2.121, "bader_charge_e": 2.73}, "Zr": {"coordination": 6.2, "bond_A": 2.138, "bader_charge_e": 2.62}, "O": {"coordination": 3.2, "bond_A": 2.129, "bader_charge_e": -1.36}}, "mean_anion_shifts_from_fluorite_A": {"tetragonal_along_a": 0.301, "polar_along_c": 0.098, "antipolar_along_c": 0.071}, "mean_stress_in_the_plane_GPa": 0.1}, "gap_eV": {"r²SCAN+rVV10": 1.66, "HSE06": 2.32}}}, "with the layers changing roles": {"motion": "The spacer layers turn polar as the polar ones turn into spacers. Halfway is the Pbcn structure, or the tetragonal one where the antipolar shift vanishes.", "barrier_meV_per_formula_unit": {"r²SCAN+rVV10": 63.4, "r²SCAN": 61.8, "PBEsol": 61.4, "LDA": 60.2, "HSE06": 60.4}, "polarisation_uC_per_cm2": {"r²SCAN+rVV10": 54.3, "r²SCAN": 52.1, "PBEsol": 54.8, "LDA": 57.2}, "steepest_slope_as_a_field_there_and_back_MV_per_cm": {"r²SCAN+rVV10": [14.4, 12.1], "r²SCAN": [14.2, 11.7], "PBEsol": [14.3, 12.0], "LDA": [14.4, 12.4]}, "reversed_state's_energy_meV_per_formula_unit": {"r²SCAN+rVV10": 8.3, "r²SCAN": 8.2, "PBEsol": 7.8, "LDA": 7.0}, "antipolar_shift_near_halfway_A": {"r²SCAN+rVV10": 0.0, "r²SCAN": 0.0, "PBEsol": 0.0, "LDA": 0.0}, "r²SCAN+rVV10": {"anions'_mean_travel_against_the_cations_A": 0.578, "effective_charge_of_an_anion_over_that_travel_e": -1.99, "images": {"charge_switched_uC_per_cm2": [0.0, 6.4, 12.7, 19.5, 26.9, 35.4, 43.3, 52.7, 64.8, 73.9, 81.8, 89.0, 95.7, 102.1, 108.5], "energy_meV_per_formula_unit": [0.0, 6.6, 23.3, 43.1, 58.4, 63.5, 60.6, 57.4, 59.8, 62.4, 57.7, 45.0, 28.6, 14.3, 8.3], "largest_force_left_eV_per_A": 0.05}}, "top": {"r²SCAN+rVV10": {"a_b_c_A": [5.249, 5.04, 5.072], "angles_deg": [89.8, 90.4, 90.0], "volume_per_cation_site_A3": 33.55, "by_element": {"Hf": {"coordination": 6.2, "bond_A": 2.12, "bader_charge_e": 2.73}, "Zr": {"coordination": 6.2, "bond_A": 2.138, "bader_charge_e": 2.62}, "O": {"coordination": 3.2, "bond_A": 2.129, "bader_charge_e": -1.36}}, "mean_anion_shifts_from_fluorite_A": {"tetragonal_along_a": 0.301, "polar_along_c": 0.096, "antipolar_along_c": 0.071}, "mean_stress_in_the_plane_GPa": 0.0}, "gap_eV": {"r²SCAN+rVV10": 1.67, "HSE06": 2.33}}}, "across the cation planes": {"motion": "The threefold oxygens go on through a plane of cations, by the Pbcm structure. That moves charge the opposite way to the other two routes.", "barrier_meV_per_formula_unit": {"r²SCAN+rVV10": 139.9, "r²SCAN": 155.1, "PBEsol": 143.0, "LDA": 135.9, "HSE06": 174.7}, "polarisation_uC_per_cm2": {"r²SCAN+rVV10": 66.4, "r²SCAN": 67.9, "PBEsol": 66.1, "LDA": 65.7}, "steepest_slope_as_a_field_there_and_back_MV_per_cm": {"r²SCAN+rVV10": [15.3, 15.2], "r²SCAN": [16.2, 16.3], "PBEsol": [15.7, 15.8], "LDA": [16.4, 16.3]}, "reversed_state's_energy_meV_per_formula_unit": {"r²SCAN+rVV10": -0.1, "r²SCAN": -0.1, "PBEsol": -0.1, "LDA": 0.0}, "r²SCAN+rVV10": {"anions'_mean_travel_against_the_cations_A": 0.692, "effective_charge_of_an_anion_over_that_travel_e": -2.03, "images": {"charge_switched_uC_per_cm2": [0.0, 6.9, 15.4, 26.0, 38.8, 52.5, 66.3, 80.2, 94.0, 106.7, 117.5, 125.9, 132.7], "energy_meV_per_formula_unit": [0.0, 6.8, 27.4, 60.3, 98.5, 128.7, 139.8, 128.7, 98.5, 60.5, 27.2, 6.8, -0.1], "largest_force_left_eV_per_A": 0.07}}, "top": {"r²SCAN+rVV10": {"a_b_c_A": [5.249, 5.04, 4.903], "volume_per_cation_site_A3": 32.43, "by_element": {"Hf": {"coordination": 6.2, "bond_A": 2.114, "bader_charge_e": 2.72}, "Zr": {"coordination": 6.0, "bond_A": 2.13, "bader_charge_e": 2.6}, "O": {"coordination": 3.1, "bond_A": 2.11, "bader_charge_e": -1.35}}, "mean_anion_shifts_from_fluorite_A": {"tetragonal_along_a": 0.381, "polar_along_c": 0.622, "antipolar_along_c": 0.622}, "mean_stress_in_the_plane_GPa": -0.3}, "gap_eV": {"r²SCAN+rVV10": 2.15, "HSE06": 2.79}}}}, "easiest_uniform_route": {"r²SCAN+rVV10": "by the tetragonal structure or with the layers changing roles (within 2 meV)", "LDA": "by the tetragonal structure or with the layers changing roles (within 2 meV)", "HSE06": "by the tetragonal structure or with the layers changing roles (within 2 meV)"}, "lowest_free_path_found": {"search": "PET-MAD relaxed 14 paths, towards 3 reversed states. The one that was kept, by its r²SCAN+rVV10 top, began as the route across the cation planes, taken by single rows of oxygen. It has 8 high summits in PET-MAD, of which r²SCAN+rVV10 refined 1.", "barrier_meV_per_formula_unit": {"r²SCAN+rVV10": 35.8, "r²SCAN": 36.7, "PBEsol": 32.7, "LDA": 34.8, "HSE06": 39.4}, "PET-MAD": {"deepest_well_on_the_way_under_both_polar_states_meV_per_formula_unit": 15}, "r²SCAN+rVV10": {"barrier_eV_per_cell": 1.15, "barrier_over_the_lowest_uniform_one": 0.57, "rows_of_oxygen_at_the_top": {"under a fifth of the way": 0, "on their way": 4, "over four fifths of the way": 4}}, "top": {"r²SCAN+rVV10": {"a_b_c_A": [5.249, 5.04, 5.059], "angles_deg": [87.5, 89.9, 90.0], "volume_per_cation_site_A3": 33.43, "by_element": {"Hf": {"coordination": 6.7, "bond_A": 2.132, "bader_charge_e": 2.73}, "Zr": {"coordination": 6.4, "bond_A": 2.139, "bader_charge_e": 2.61}, "O": {"coordination": 3.4, "bond_A": 2.132, "bader_charge_e": -1.35}}, "mean_anion_shifts_from_fluorite_A": {"tetragonal_along_a": 0.309, "polar_along_c": 0.863, "antipolar_along_c": 0.86}, "mean_stress_in_the_plane_GPa": 0.4}, "gap_eV": {"r²SCAN+rVV10": 1.86, "HSE06": 2.49}}}, "changes": {"from": "Hf0.5Zr0.5O2 with uncompensated vacancies on 1.56% of the O sites, stress-free", "the barrier to uniform reversal by the tetragonal structure, in meV per formula unit": {"r²SCAN+rVV10": 2.2, "LDA": 3.7, "HSE06": 2.1, "methods_agree_on_the_sign": "yes among these, but there is no value in r²SCAN and PBEsol"}, "the barrier to uniform reversal with the layers changing roles, in meV per formula unit": {"r²SCAN+rVV10": 2.3, "r²SCAN": 1.8, "PBEsol": 2.6, "LDA": 3.7, "HSE06": 2.2, "methods_agree_on_the_sign": "too close to tell"}, "the barrier to uniform reversal across the cation planes, in meV per formula unit": {"r²SCAN+rVV10": 1.8, "r²SCAN": 2.0, "PBEsol": 1.9, "LDA": 1.9, "HSE06": 1.7, "methods_agree_on_the_sign": "too close to tell"}, "the barrier on the lowest free path found, in meV per formula unit": {"methods_agree_on_the_sign": "yes among these, but there is no value in r²SCAN, PBEsol and LDA", "note": "In the other case the free path's top may not be its true saddle."}, "the polarisation that reverses by the tetragonal structure, in μC/cm²": {"r²SCAN+rVV10": 0.0, "r²SCAN": 0.0, "PBEsol": 0.0, "LDA": 0.0, "methods_agree_on_the_sign": "too close to tell"}, "the polarisation that reverses across the cation planes, in μC/cm²": {"r²SCAN+rVV10": 0.1, "r²SCAN": 0.0, "PBEsol": 0.0, "LDA": 0.0, "methods_agree_on_the_sign": "too close to tell"}}, "r²SCAN+rVV10_structure_at_the_top_by_the_tetragonal_structure": {"cell_A": [[10.499, 0.0, 0.0], [0.0, 10.079, 0.0], [-0.019, 0.052, 10.145]], "fractional_positions": {"Hf": "0.0031 0.0004 0.0131; 0.0040 0.0017 0.5122; 0.9922 0.2458 0.7604; 0.0058 0.5030 0.5128; 0.9923 0.7466 0.2617; 0.2546 0.2469 0.5121; 0.2561 0.7476 0.5129; 0.4961 0.2497 0.2632; 0.4921 0.2480 0.7620; 0.5040 0.5024 0.0138; 0.5048 0.5017 0.5122; 0.4961 0.7485 0.2637; 0.7441 0.0006 0.7619; 0.7564 0.2470 0.0109; 0.7537 0.2470 0.5126; 0.7562 0.7472 0.0110", "Zr": "0.9928 0.2490 0.2630; 0.0063 0.5053 0.0073; 0.9994 0.7457 0.7669; 0.2448 0.0027 0.2656; 0.2430 0.0015 0.7628; 0.2525 0.2493 0.0151; 0.2455 0.5004 0.2630; 0.2473 0.5006 0.7632; 0.2549 0.7518 0.0183; 0.5054 0.0050 0.0144; 0.5049 0.0024 0.5133; 0.4925 0.7495 0.7650; 0.7459 0.0011 0.2629; 0.7448 0.5020 0.2625; 0.7455 0.5003 0.7626; 0.7557 0.7471 0.5141", "O": "0.1478 0.1273 0.1396; 0.1018 0.1322 0.3917; 0.1471 0.1344 0.6412; 0.0992 0.1296 0.8907; 0.0926 0.3817 0.1549; 0.1580 0.3870 0.4073; 0.0891 0.3867 0.6562; 0.1590 0.3932 0.9091; 0.1473 0.6260 0.1342; 0.1023 0.6337 0.3909; 0.1497 0.6368 0.6472; 0.0935 0.8801 0.1512; 0.1589 0.8867 0.4071; 0.0893 0.8889 0.6537; 0.1524 0.8744 0.8973; 0.3988 0.1222 0.1415; 0.3523 0.1197 0.3913; 0.3972 0.1176 0.6414; 0.3492 0.1233 0.8901; 0.3439 0.3675 0.1514; 0.4072 0.3659 0.4019; 0.3410 0.3621 0.6512; 0.4081 0.3707 0.8991; 0.4001 0.6210 0.1409; 0.3515 0.6188 0.3911; 0.3998 0.6178 0.6401; 0.3445 0.6239 0.8911; 0.3442 0.8668 0.1587; 0.4089 0.8624 0.4070; 0.3398 0.8636 0.6551; 0.4057 0.8701 0.9048; 0.6491 0.1339 0.1406; 0.6015 0.1319 0.3903; 0.6478 0.1309 0.6404; 0.6010 0.1334 0.8898; 0.5895 0.3883 0.1547; 0.6568 0.3840 0.4041; 0.5900 0.3840 0.6535; 0.6589 0.3866 0.9067; 0.6490 0.6343 0.1406; 0.6011 0.6299 0.3901; 0.6487 0.6296 0.6403; 0.6005 0.6316 0.8919; 0.5916 0.8872 0.1561; 0.6581 0.8843 0.4045; 0.5910 0.8853 0.6560; 0.6579 0.8850 0.9047; 0.8992 0.1159 0.1401; 0.8506 0.1198 0.3917; 0.8973 0.1166 0.6404; 0.8503 0.1160 0.8904; 0.8375 0.3597 0.1572; 0.9077 0.3663 0.4069; 0.8392 0.3603 0.6560; 0.9093 0.3611 0.9045; 0.8983 0.6173 0.1411; 0.8534 0.6200 0.3903; 0.9004 0.6166 0.6408; 0.8555 0.6180 0.8912; 0.8420 0.8633 0.1519; 0.9089 0.8676 0.3993; 0.8402 0.8652 0.6527; 0.9067 0.8642 0.9044"}}, "notes_on_the_results": {"doubts": ["In r²SCAN the band by the tetragonal structure settled on another way than in r²SCAN+rVV10, so its top (61.6 meV per formula unit) isn't counted as this route's barrier.", "In PBEsol the band by the tetragonal structure settled on another way than in r²SCAN+rVV10, so its top (61.2 meV per formula unit) isn't counted as this route's barrier."]}, "run_times": ["tighter r²SCAN+rVV10 relaxations of the phases in our DFT code, 6 runs (95 atoms): 46 to 232 s each on 8 vCPUs (AMD EPYC, Intel Xeon).", "one route's r²SCAN+rVV10 relaxations and elastic bands in our DFT code, with starts and steps from PET-MAD, 3 runs (95 atoms): 2,943 to 6,044 s each on 8 vCPUs (Intel Xeon).", "a search for paths with PET-MAD, and its r²SCAN+rVV10 saddles in our DFT code, 2 runs (95 atoms): 1,968 to 3,252 s each on 16 vCPUs (AMD EPYC, Intel Xeon).", "r²SCAN+rVV10 single points in our DFT code, with a search for lower electronic states and Bader charges (95 atoms): 2,815 s on 8 vCPUs (Intel Xeon).", "the phases, bands and saddle relaxed again in r²SCAN, in our DFT code, with steps from PET-MAD (95 atoms): 8,577 s on 8 vCPUs (Intel Xeon).", "tighter r²SCAN relaxations of the phases in our DFT code (95 atoms): 490 s on 8 vCPUs (Intel Xeon).", "r²SCAN single points in our DFT code, with a search for lower electronic states (95 atoms): 841 s on 8 vCPUs (AMD EPYC 9755).", "the phases, bands and saddle relaxed again in PBEsol, in our DFT code, with steps from PET-MAD (95 atoms): 4,589 s on 8 vCPUs (Intel Xeon).", "tighter PBEsol relaxations of the phases in our DFT code (95 atoms): 359 s on 8 vCPUs (Intel Xeon).", "PBEsol single points in our DFT code, with a search for lower electronic states (95 atoms): 174 s on 8 vCPUs (AMD EPYC 9755).", "the phases, bands and saddle relaxed again in LDA, in our DFT code, with steps from PET-MAD (95 atoms): 6,691 s on 8 vCPUs (Intel Xeon).", "tighter LDA relaxations of the phases in our DFT code (95 atoms): 325 s on 8 vCPUs (Intel Xeon).", "LDA single points in our DFT code, with a search for lower electronic states (95 atoms): 150 s on 8 vCPUs (AMD EPYC).", "HSE06 single points in our DFT code, with a search for lower electronic states (95 atoms): 71 s on one H100.", "r²SCAN+rVV10 single points in our DFT code, with a search for lower electronic states and Berry phases (95 atoms): 1,795 s on 8 vCPUs (AMD EPYC).", "r²SCAN single points in our DFT code, with a search for lower electronic states and Berry phases (95 atoms): 3,100 s on 8 vCPUs (AMD EPYC 9755).", "PBEsol single points in our DFT code, with a search for lower electronic states and Berry phases (95 atoms): 893 s on 8 vCPUs (AMD EPYC).", "LDA single points in our DFT code, with a search for lower electronic states and Berry phases (95 atoms): 931 s on 8 vCPUs (Intel Xeon)."]}